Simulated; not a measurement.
{"reaction": "SiH(NMe2)3 + H2O → Si(NMe2)3(OH) + H2", "what": "Exchange of H in tris(dimethylamino)silane (3DMAS) with H2O, in the gas", "ligands": {"NMe2": "dimethylamido", "OH": "hydroxo"}, "about": "Each species is calculated as one uncharged molecule in vacuum, in its lowest form found, whatever its form in a real solid, liquid or vapour. Molecules are chosen to fill series, and some have never been made.", "series": ["Exchange of X in Si(NMe2)3X with H2O, in the gas", "Exchange of H in SiHZ3 with H2O, in the gas", "Exchange of H in SiH(NMe2)3 with a co-reactant, in the gas"], "method": {"program": "The DFT code, in Gaussian basis sets, with all electrons and scalar relativity (X2C).", "structures": "Shapes, conformers and spins were searched with the learned potential OrbMol-v2. The lowest few of each spin were then relaxed in PBE0-D3(BJ), which also gave the harmonic vibrations. That used x2c-TZVPPall on C and H, and the energies' basis on other atoms.", "energies": "Single points on those structures, each with a search for lower electronic states, in x2c-TZVPPall (quadruple zeta from K on) with added diffuse functions, and with no counterpoise correction. Open shells are unrestricted, and so is a singlet where that lowers it. Each species has the spin that is lowest in ωB97M-V, which is the main method. ωB97M(2) is a double hybrid.", "CCSD(T)": "On restricted Hartree–Fock orbitals, in x2c-TZVPPall, plus MP2's change on going to x2c-QZVPPall with added diffuse functions. Hf to Hg instead have cc-pwCVTZ-PP and cc-pwCVQZ-PP, with core potentials. The valence is correlated, with any shells just under it, and the rest is frozen. It isn't extrapolated to a complete basis.", "thermal_terms": "An ideal gas at 1 bar, of rigid rotors with PBE0-D3(BJ)'s unscaled harmonic vibrations. The entropy of modes under about 100 cm⁻¹ is damped by Grimme's formula. Only one conformer counts, so entropies and free energies of floppy molecules are rough. All the methods share these terms, and the spin–orbit shift.", "charges_and_bond_orders": "Intrinsic charges and spin populations come from the DFT code's own form of intrinsic atomic orbitals, and bond orders are Wiberg–Mayer indices in similar orbitals.", "spin_orbit_coupling": "Only degenerate radicals' first-order lowering is counted, from their PBE0 orbitals, or for a free atom from the DFT code's built-in PBE atom."}, "check_against_measurements": "On 30 measured exchange enthalpies (nearly all the mean, per ligand, of replacing all of a centre's halides, methyls or hydrides with HF or water), ωB97M-V is off by a mean of 5 kJ/mol (11%), and passes the marks that were set beforehand. Its changes between like molecules are 19% off, and 58 of the 58 clear ones have the right sign. The other methods' mean errors are PBE0-D3(BJ) 15% on 32, r²SCAN-D4 10% on 32, ωB97M(2) 9.7%, CCSD(T) 7.6%. Cases that the two ωB97M functionals were probably fitted to don't count for those.", "check_of_the_search": "Of 139 random reactions that were searched again, with 2.5 times the effort and other random starts, 0 of 263 species and 2 of 32 saddles came out over 4 kJ/mol lower. The largest fall in a barrier was 41 kJ/mol (13%). The reaction enthalpies moved by a mean of 0.1 kJ/mol (0.04%). That leaves out 1 whose repeat hadn't ended.", "products_less_reactants": {"enthalpy_at_298_K_kJ_per_mol": {"ωB97M-V": -104.6, "PBE0-D3(BJ)": -95.5, "r²SCAN-D4": -108.7, "ωB97M(2)": -102.3, "CCSD(T)": -104.7}, "agreement": "The 5 values agree on its sign. They span 13 kJ/mol, or 13% of ωB97M-V's.", "its_parts_kJ_per_mol": {"ωB97M-V electronic energy": -92.5, "spin–orbit shift": 0.0, "PBE0-D3(BJ) zero-point energy": -14.8, "heating to 298 K": 2.7}, "PBE0-D3(BJ)_entropy_at_298_K_J_per_mol_K": -27, "ωB97M-V_Gibbs_energy_at_1_bar_kJ_per_mol": {"298 K": -97, "500 K": -92, "700 K": -88}, "D3(BJ)_dispersion's_part_of_PBE0's_value_kJ_per_mol": -5.0}, "barrier": {"path": "One step, in the reactant's spin, in which one molecule of the co-reactant binds to the centre, and passes a hydrogen to the leaving ligand's donor atom. No other mechanism was searched, and one may be faster. Any complex of the two reactants isn't calculated here. Where a Lewis acid meets a base such as NH3 or H2O, the barrier from their complex can be higher by 100 kJ/mol or more.", "search": "It's the lowest found in 40 tries with the learned potential OrbMol-v2, refined in PBE0-D3(BJ). Only the potential's own saddle, which lies close by, was followed downhill to both sides.", "check_against_measurements": "This kind of step is unchecked, as the check had no such case. A check on 9 measured activation energies (of β-hydride elimination from alkyls of B, Al and Ga, and of the decay of SiH4, Si2H6 and GeH4) missed its marks, as only 5 gave a saddle in PBE0. With ωB97M-V added for such saddles, 9 of the same cases give one, and ωB97M-V is off by a mean of 10 kJ/mol (6.3%), and most on Si2H6, whose saddle lies under its products. Its changes between like molecules are 83% off, and too few are clear for a verdict.", "from_the_separate_reactants_to_the_saddle_without_tunnelling": {"enthalpy_at_298_K_kJ_per_mol": {"ωB97M-V": 140.3, "PBE0-D3(BJ)": 134.9, "r²SCAN-D4": 127.7, "ωB97M(2)": 146.6, "CCSD(T)": 149.1}, "agreement": "The 5 values agree on its sign. They span 21 kJ/mol, or 15% of ωB97M-V's.", "its_parts_kJ_per_mol": {"ωB97M-V electronic energy": 148.1, "spin–orbit shift": 0.0, "PBE0-D3(BJ) zero-point energy": -1.2, "heating to 298 K": -6.7}, "PBE0-D3(BJ)_entropy_at_298_K_J_per_mol_K": -165, "ωB97M-V_Gibbs_energy_at_1_bar_kJ_per_mol": {"298 K": 189, "500 K": 222, "700 K": 255}, "D3(BJ)_dispersion's_part_of_PBE0's_value_kJ_per_mol": -12.9}, "saddle_in_PBE0-D3(BJ)": {"imaginary_wavenumber_cm⁻¹": 948, "breaking": [{"bond": "O–H", "length_Å": 1.102, "order": 0.49}, {"bond": "Si–H", "length_Å": 1.774, "order": 0.39}], "forming": [{"bond": "H–H", "length_Å": 1.151, "order": 0.28}, {"bond": "Si–O", "length_Å": 1.926, "order": 0.4}], "moving_hydrogen's_intrinsic_charge_e": 0.33, "centre's_intrinsic_charge_e": 1.41, "atoms_Å": "Si 0.000 0.000 0.000; H -0.087 1.656 -0.631; C 0.023 -2.340 1.544; N -0.515 -1.618 0.419; C -1.128 -2.513 -0.531; H -0.774 -2.845 2.107; H 0.548 -1.667 2.218; H 0.732 -3.125 1.232; H -0.424 -3.280 -0.888; H -1.975 -3.048 -0.080; H -1.496 -1.974 -1.402; C 0.995 1.840 1.751; N 0.171 0.670 1.589; C -0.902 0.612 2.547; H 0.437 2.777 1.598; H 1.423 1.865 2.759; H 1.820 1.828 1.038; H -1.509 -0.281 2.389; H -1.562 1.493 2.492; H -0.511 0.572 3.571; C 2.037 0.819 -1.784; N 1.362 -0.206 -1.027; C 2.069 -1.464 -1.122; H 3.054 0.990 -1.406; H 2.126 0.527 -2.838; H 1.490 1.758 -1.733; H 2.148 -1.788 -2.167; H 3.091 -1.374 -0.729; H 1.560 -2.242 -0.562; O -1.693 0.323 -0.859; H -1.150 1.282 -0.862; H -2.438 0.259 -0.252"}}, "rates": {"method": "Transition-state theory for this one path, with no tunnelling or recrossing, for a free precursor molecule in 100 Pa of the co-reactant. It's capped where the step or its reverse would outrun the collisions of hard spheres 5 Å across. Where the two bind by over about 90 kJ/mol, most of the precursor can be held as their complex, and reacts more slowly than this. It's the forward rate alone, in the high-pressure limit, so a small molecule at a reactor's pressure can be far slower, and a surface far faster. The rates aren't checked against measurements, and an error of 10 kJ/mol changes one 8-fold at 300 °C. The methods share their entropies, whose error can be tenfold too, and isn't in the spread.", "200 °C": {"log10_of_the_rate_per_s": {"ωB97M-V": -14.1, "PBE0-D3(BJ)": -13.5, "r²SCAN-D4": -12.7, "ωB97M(2)": -14.8, "CCSD(T)": -15.1}, "spread_across_methods_in_powers_of_ten": 2.4, "in_ωB97M-V": {"set_by": "the saddle", "ΔH_kJ_per_mol": 140, "log10_of_the_prefactor_of_exp(−ΔH/RT)_per_s": 1.4}}, "300 °C": {"log10_of_the_rate_per_s": {"ωB97M-V": -11.3, "PBE0-D3(BJ)": -10.8, "r²SCAN-D4": -10.1, "ωB97M(2)": -11.9, "CCSD(T)": -12.1}, "spread_across_methods_in_powers_of_ten": 2.0, "in_ωB97M-V": {"set_by": "the saddle", "ΔH_kJ_per_mol": 141, "log10_of_the_prefactor_of_exp(−ΔH/RT)_per_s": 1.5}}, "400 °C": {"log10_of_the_rate_per_s": {"ωB97M-V": -9.3, "PBE0-D3(BJ)": -8.9, "r²SCAN-D4": -8.3, "ωB97M(2)": -9.8, "CCSD(T)": -10.0}, "spread_across_methods_in_powers_of_ten": 1.7, "in_ωB97M-V": {"set_by": "the saddle", "ΔH_kJ_per_mol": 141, "log10_of_the_prefactor_of_exp(−ΔH/RT)_per_s": 1.7}}}, "species": [{"species": "SiH(NMe2)3", "name": "tris(dimethylamino)silane (3DMAS)", "formula": "C6H19N3Si", "spin": "singlet", "starts_relaxed": {"by the learned potential": 32, "by DFT, until clearly higher": 3}, "in_PBE0-D3(BJ)": {"bonds_to_the_centre": [{"ligand": "H", "count": 1, "distances_Å": {"Si–H": 1.49}, "bond_order": 0.85, "relaxed_force_constant_N_per_m": 272, "ligand's_intrinsic_charge_e": -0.19}, {"ligand": "NMe2", "count": 3, "distances_Å": {"Si–N": 1.72}, "bond_order": 0.83, "relaxed_force_constant_N_per_m": 409, "ligand's_intrinsic_charge_e": -0.37}], "angles_degrees": {"H–Si–N": [104, 118], "N–Si–N": [106, 120]}, "centre's_charge_e": {"intrinsic": 1.27, "Bader": 3.05}, "dipole_moment_D": 0.65, "highest_filled_level_eV": -5.84, "orbital_gap_eV": 5.58, "zero_point_energy_kJ_per_mol": 676.4, "entropy_at_298_K_J_per_mol_K": 493, "strongest_harmonic_infrared_bands_[cm⁻¹,km/mol]": [[1024, 388], [1248, 169], [1331, 208], [2979, 543], [3016, 316]], "atoms_Å": "Si 0.000 0.000 0.000; H -1.024 0.821 -0.705; C -0.105 -2.627 0.868; N -0.744 -1.541 0.170; C -1.816 -1.969 -0.690; H -0.821 -3.164 1.503; H 0.692 -2.250 1.511; H 0.335 -3.361 0.178; H -1.476 -2.673 -1.464; H -2.604 -2.472 -0.115; H -2.267 -1.111 -1.192; C 1.424 1.523 1.830; N 0.462 0.478 1.583; C -0.320 0.158 2.751; H 0.942 2.440 2.196; H 2.155 1.215 2.589; H 1.965 1.768 0.916; H -1.063 -0.602 2.516; H -0.846 1.041 3.141; H 0.318 -0.223 3.560; C 1.340 0.556 -2.359; N 1.406 0.160 -0.977; C 2.662 -0.445 -0.613; H 2.116 1.296 -2.594; H 1.482 -0.294 -3.043; H 0.372 1.007 -2.580; H 2.868 -1.353 -1.198; H 3.498 0.248 -0.779; H 2.662 -0.717 0.443"}}, {"species": "H2O", "name": "water", "formula": "H2O", "smiles": "O", "spin": "singlet"}, {"species": "Si(NMe2)3(OH)", "name": "tris(dimethylamino)(hydroxy)silane", "formula": "C6H19N3OSi", "spin": "singlet", "starts_relaxed": {"by the learned potential": 32, "by DFT, until clearly higher": 2}, "in_PBE0-D3(BJ)": {"bonds_to_the_centre": [{"ligand": "NMe2", "count": 3, "distances_Å": {"Si–N": 1.712}, "bond_order": 0.82, "relaxed_force_constant_N_per_m": 428, "ligand's_intrinsic_charge_e": -0.37}, {"ligand": "OH", "count": 1, "distances_Å": {"Si–O": 1.655}, "bond_order": 0.75, "relaxed_force_constant_N_per_m": 435, "ligand's_intrinsic_charge_e": -0.47}], "angles_degrees": {"N–Si–N": [106, 112, 114], "N–Si–O": [103, 109, 114]}, "centre's_charge_e": {"intrinsic": 1.57, "Bader": 3.18}, "dipole_moment_D": 1.22, "highest_filled_level_eV": -5.99, "orbital_gap_eV": 5.7, "zero_point_energy_kJ_per_mol": 692.0, "entropy_at_298_K_J_per_mol_K": 524, "strongest_harmonic_infrared_bands_[cm⁻¹,km/mol]": [[853, 273], [1028, 422], [2972, 330], [2981, 272], [3015, 303]], "atoms_Å": "Si 0.000 0.000 0.000; C -0.014 -1.964 1.916; N -0.373 -0.615 1.554; C -0.716 0.203 2.687; H -0.842 -2.465 2.434; H 0.228 -2.546 1.027; H 0.856 -1.990 2.588; H -0.939 1.221 2.368; H 0.101 0.248 3.422; H -1.597 -0.193 3.209; C -0.575 2.556 -0.917; N -1.005 1.373 -0.218; C -2.427 1.328 0.008; H -1.030 2.639 -1.914; H 0.508 2.550 -1.041; H -0.846 3.462 -0.358; H -2.698 0.423 0.553; H -2.996 1.345 -0.933; H -2.762 2.188 0.603; C 2.335 0.350 -1.479; N 1.649 0.388 -0.214; C 2.390 1.050 0.827; H 1.742 -0.191 -2.214; H 3.302 -0.160 -1.382; H 2.538 1.359 -1.871; H 3.368 0.575 0.976; H 1.850 1.001 1.774; H 2.573 2.111 0.600; O -0.245 -1.196 -1.117; H -1.152 -1.335 -1.383"}}, {"species": "H2", "name": "hydrogen", "formula": "H2", "smiles": "[H][H]", "spin": "singlet"}], "run_times": ["search over shapes, conformers and spins, with the learned potential OrbMol-v2, 4 runs (2 to 30 atoms): 10 to 121 s each on 4 vCPUs (AMD EPYC).", "PBE0-D3(BJ) relaxations and vibrations, in the DFT code, 2 runs (29 to 30 atoms): 75 to 81 s each on 16 vCPUs (AMD EPYC).", "single points in four functionals, with PBE0's charges and bond orders, in the DFT code, 3 runs (29 to 32 atoms): 69 to 76 s each on 16 vCPUs (AMD EPYC).", "PBE0-D3(BJ) relaxations and vibrations, in the DFT code, 2 runs (2 to 3 atoms): 3 to 7 s each on 4 vCPUs (AMD EPYC).", "single points in four functionals, with PBE0's charges and bond orders, in the DFT code, 2 runs (2 to 3 atoms): 10 to 13 s each on 4 vCPUs (AMD EPYC).", "CCSD(T) in a triple-zeta basis, and MP2 in a quadruple-zeta one, in the DFT code, 3 runs (29 to 32 atoms): 32 to 45 s each on one H200.", "CCSD(T) in a triple-zeta basis, and MP2 in a quadruple-zeta one, in the DFT code, 2 runs (2 to 3 atoms): 3 s each on 4 vCPUs (AMD EPYC).", "search for the saddle point, with the learned potential OrbMol-v2 (32 atoms): 930 s on 4 vCPUs (AMD EPYC).", "PBE0-D3(BJ) saddle search and vibrations, in the DFT code (32 atoms): 79 s on 16 vCPUs (AMD EPYC)."]}